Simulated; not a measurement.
{"formula": "YSc2Ru3", "space_group": "P4/mmm", "property": "plasma frequency and Fermi velocity", "method": {"name": "r²SCAN", "program": "The DFT code and BoltzTraP2 26.3.1", "known_error": "In our tests on 28 metals, its plasma frequencies missed the measured ones by 13% in the median and were mostly too high, most of all in the magnets Fe and FeSn, at 1.7 and 2.6 times the measured."}, "notes": ["BoltzTraP2 interpolated the bands from 1200 irreducible k-points. The sums over the Fermi surface are at 300 K, without spin–orbit coupling. The plasma frequency is Drude's, unscreened. All electrons are taken to have one mean free path λ, which isn't calculated. Correlations that make electrons heavier are left out."], "structure": {"cell": {"a": 3.258, "c": 9.786}, "sites": [["Y", "1a", 0, 0, 0], ["Sc", "2g", 0, 0, 0.3389], ["Ru", "1d", 0.5, 0.5, 0.5], ["Ru", "2h", 0.5, 0.5, 0.1804]], "relaxed_in": "r²SCAN", "starting_structure": "a calculated one from the Alexandria database"}, "values": {"plasma_frequency_eV": 6.71, "rms_fermi_velocity_1e5_m_per_s": 6.37, "resistivity_times_mean_free_path_1e-16_ohm_m2": 7.62, "lowest_plasma_frequency_eV": 6.26, "highest_plasma_frequency_eV": 6.92, "resistivity_times_mean_free_path_along_best_axis_1e-16_ohm_m2": 7.19, "resistivity_times_mean_free_path_along_worst_axis_1e-16_ohm_m2": 8.67}, "ground_state": {"method": "r²SCAN", "program": "dft", "energy_above_hull_meV_per_atom": 34, "magnetic_order": "none"}, "notes_on_the_results": {"notes": ["The plasma frequency is 6.92 eV in the ab plane and 6.26 along c, with a root mean square of 6.71. On their own k-mesh, these sums have 0.73 states per eV and atom at the Fermi level.", "The resistivity times λ is 7.19 × 10⁻¹⁶ Ω m² in the ab plane and 8.67 along c, with a harmonic mean of 7.62."]}, "run_times": {"this_property": ["r²SCAN single point with band energies, 5 runs (6 atoms, 432 k-points): from 13 s (bands at 84 k-points) to 22 s (bands at 320 k-points) on 4 vCPUs (AMD EPYC), summing to 87 s.", "r²SCAN single point with band energies, 2 runs (6 atoms, 432 k-points): 8 s (bands at 462 k-points) and 13 s (bands at 1,200 k-points) on 16 vCPUs (AMD EPYC).", "BoltzTraP2, band interpolation and Boltzmann transport, 4 runs (6 atoms, 7 bands): from 13 s (84 irreducible k-points) to 21 s (1,200 irreducible k-points) on 4 vCPUs (Intel Xeon), summing to 63 s.", "Together these used 16 vCPU-minutes."]}}